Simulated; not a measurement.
{"formula": "Cd2ZnSe2S", "space_group": "Cmc2_1", "property": "vacancy", "of": {"defect": "Cd vacancy", "charge": 0}, "method": {"name": "r²SCAN+rVV10 supercell, relaxed in a fixed cell", "program": "dft", "known_error": "In 25 pure metals the vacancy's energy was 0.3 eV from the measured one on average and up to 1.1 eV off, and five vacancies other than O's in compounds with a gap were 0.2 to 1.1 eV too low; no alloy or metallic compound was checked, and of magnetic compounds only two oxides, whose O vacancies were 0.3 and 0.9 eV too high."}, "notes": ["It is in a supercell of 72 atoms that repeats every 12.5 Å.", "In the compound the chemical potential of Cd is at most its element's, and wherever it is lower, the vacancy costs less by as much.", "Only the neutral defect was calculated, though in a crystal with a gap a charged one may cost less.", "The remaining notes are on the crystal's structure and ground state.", "The gap in r²SCAN+rVV10 is typically 20 to 30% too narrow, by our tests."], "caution": "Some of these results are doubtful; see the notes after them.", "structure": {"cell": {"a": 12.505, "b": 7.166, "c": 6.708}, "sites": [["Cd", "8b", 0.1588, 0.1754, 0], ["Zn", "4a", 0, 0.3515, 0.4833], ["Se", "8b", 0.1557, 0.1793, 0.6059], ["S", "4a", 0, 0.3563, 0.1348]], "relaxed_in": "r²SCAN+rVV10", "starting_structure": "a calculated one from the Alexandria database"}, "values": {"formation_energy_with_its_atom_put_in_its_element_eV": 3.83, "element_as": "hcp Cd (space group P6_3/mmc)", "change_of_net_moment_muB": 0.0}, "ground_state": {"method": "r²SCAN+rVV10", "program": "dft", "energy_above_hull_meV_per_atom": 22, "magnetic_order": "none"}, "notes_on_the_results": {"notes": ["With no atom moved, it would take 4.21 eV in a run without spin, and perhaps far less with spin.", "Relaxing moves the nearest atoms: 1 S by 0.08 Å inwards; 3 Se by 0.25 to 0.78 Å inwards. The only distance that shortens by 0.4 Å or more, to under 3.6 Å, is Se–Se, from 4.29 to 2.41 Å.", "The crystal's gap in r²SCAN+rVV10 is 1.47 eV, and the vacancy leaves no level deep in it, and no free electrons or holes.", "A learned potential (PET-OMat) gave DFT its first guess, and found no other low minimum by pushing the atoms around this vacancy. Four further starting structures for DFT had a new bond between two of the vacancy's anions. One of those gave the lowest form. Also relaxed: the same site from its first guess, 0.03 eV higher (its largest move is Se's 0.29 Å); the same site from a starting structure with bonded anions, 0.16 eV higher (its largest move is Se's 0.93 Å and its shortest new contact is Se–Se at 2.43 Å); the same site from a starting structure with bonded anions, 0.23 eV higher (its largest move is Se's 0.92 Å and its shortest new contact is Se–Se at 2.44 Å)."]}, "run_times": {"this_property": ["The learned potential PET-OMat, relaxations of a supercell with a vacancy (71 atoms, 1 defect position): 45 s on 16 vCPUs (AMD EPYC).", "r²SCAN+rVV10 relaxation in a fixed cell, 6 runs (4 k-points): from 49 s (71 atoms, 4 steps) to 2.2 min (71 atoms, 8 steps) on 16 vCPUs (Intel Xeon), summing to 9.4 min.", "r²SCAN+rVV10 single point, 13 runs (71 atoms): from 31 s (4 k-points) to 3.0 min (16 k-points) on 16 vCPUs (Intel Xeon), summing to 20 min.", "r²SCAN+rVV10 single point, 2 runs (12 atoms): 12 s (24 k-points) and 28 s (96 k-points) on 4 vCPUs (Intel Xeon 6975P-C).", "Together these used 8.0 vCPU-hours.", "Its runs, timed or not, include those on the perfect crystal, but not any shared ones behind its element's energy."]}}